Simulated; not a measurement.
{"formula": "MgPt6Al8", "space_group": "R-3", "property": "electric field gradients and quadrupole couplings", "method": {"name": "r²SCAN", "program": "dft", "known_error": "These runs use's own PAW data, which differ from the ground state's."}, "notes": ["The gradients are for atoms at rest. Vzz is the tensor's principal value of largest size. A coupling is the size of eQVzz/h, for the isotope's tabulated quadrupole moment Q (Stone, IAEA, INDC(NDS)-0833, 2021). A site's number counts its element's sites in the structure's order.", "Spin–orbit coupling is left out, which can move the gradients at and beside Pt. In our tests it moved some heavy elements' by next to nothing, and Bi's in Bi₂Se₃ by over half.", "We haven't compared a gradient at Pt with measurement, so the known error doesn't cover it."], "caution": "Some of these results are doubtful; see the notes after them.", "structure": {"cell": {"a": 7.342, "c": 15.582}, "sites": [["Mg", "3a", 0, 0, 0], ["Pt", "18f", 0.0005, 0.3406, 0.9436], ["Al", "6c", 0, 0, 0.3335], ["Al", "18f", 0.0005, 0.3305, 0.1171]], "relaxed_in": "r²SCAN", "starting_structure": "a calculated one from the Alexandria database"}, "values": {"sites": {"Mg": {"Vzz_1e21_V_per_m2": 2.79, "asymmetry": 0.0, "isotope": "25Mg", "quadrupole_coupling_size_MHz": 13.4, "highest_NQR_line_MHz": 4.02}, "Pt": {"Vzz_1e21_V_per_m2": -7.73, "asymmetry": 0.11, "Vzz_axis": "at 26° to its shortest bond (to Al)"}, "Al1": {"Vzz_1e21_V_per_m2": 4.21, "asymmetry": 0.0, "isotope": "27Al", "quadrupole_coupling_size_MHz": 14.9, "highest_NQR_line_MHz": 4.48}, "Al2": {"Vzz_1e21_V_per_m2": -2.72, "asymmetry": 0.09, "isotope": "27Al", "quadrupole_coupling_size_MHz": 9.63, "highest_NQR_line_MHz": 2.88}}}, "ground_state": {"method": "r²SCAN", "program": "dft", "energy_above_hull_meV_per_atom": 6, "magnetic_order": "none"}, "notes_on_the_results": {"notes": ["Among the atoms of Pt, Vzz lies along 3 different directions.", "By Löwdin's projections in the DFT code, Pt's d orbitals hold 9.10 electrons, and dxy + dx²−y² − (dxz + dyz)/2 − dz² is +0.04, with z along the axis of Vzz. These counts move charge from anions to cations, so they compare only between sites with like neighbours, and to about 0.03 electron. A positive imbalance makes Vzz more positive, but uneven p orbitals, which aren't counted, often outweigh it.", "The gradient at Pt is what is left of large parts that cancel.", "At Mg, Al1 and Al2, a coarser mesh of k-points may change the gradient by up to a quarter, or by 0.04 × 10²¹ V/m² where it is small."]}, "run_times": {"this_property": ["r²SCAN single point with electric field gradients (15 atoms, 784 k-points): 84 s on 4 vCPUs (Intel Xeon).", "r²SCAN single point with electric field gradients on a coarser k-mesh as a check (15 atoms, 448 k-points): 74 s on 4 vCPUs (Intel Xeon).", "r²SCAN single point (15 atoms, 448 k-points): 15 s on 16 vCPUs (AMD EPYC).", "Together these used 15 vCPU-minutes."]}}